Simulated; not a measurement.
{"formula": "Sc2Ga2Al", "space_group": "P4/mbm", "property": "optical response and colour of a metal", "method": {"name": "r²SCAN", "program": "dft", "known_error": "In our tests on 21 metals, its reflectance near 633 nm missed the measured one by 4 percentage points in the median, but by 19 to 28 in copper, TiN and AuAl₂, and in an earlier test by 38 in VN."}, "notes": ["The spectrum is that of independent particles, without local fields or spin–orbit coupling. The free electrons' damping isn't calculated, but taken as 0.1 eV. The transitions between bands are smeared by 0.1 eV, and their lifetimes, which would smooth peaks and dips, are left out.", "A reflectance is a flat surface's at normal incidence, and the colour is that of its mirror reflection in daylight. They and ε are means over polarisations. The film is free-standing and has that mean ε, and the sunlight is AM1.5G. The sphere is far smaller than the wavelength, and a value for a range is a mean over photon energy.", "The lowest plasmon is taken as the first energy at which ε₁ rises through zero with an ε₂ under 2, or under 5 if that zero is sharp. The strongest peak of energy loss can lie far higher. Over 8 eV ε₁ often grazes zero, so the plasmon can be many eV wide, and another zero could have counted. Its energy hasn't been tested against measurement."], "values": {"unscreened_plasma_energy_of_free_electrons_eV": 3.8, "least_unscreened_plasma_energy_over_polarisations_eV": 3.67, "polarisation_of_plasmon_and_onset": "none, as they are those of the mean ε", "lowest_plasmon_eV": 14.55, "interband_onset_eV": null, "reflectance_percent": {"450 nm": 49, "550 nm": 49, "633 nm": 53, "650 nm": 54}, "permittivity_at_633_nm": {"ε1": -2.1, "ε2": 19}, "interband_ε2": {"0.5 eV": 41, "0.75 eV": 39, "1 eV": 38, "1.25 eV": 26, "1.5 eV": 21, "2 eV": 18, "3 eV": 12, "5 eV": 12}, "plasmonic_quality_−ε1/ε2_at_633_nm": 0.11, "colour_CIELAB": {"L*": 76, "a*": 1, "b*": 1, "C*": 1}, "sunlight_absorbed_by_an_opaque_piece_percent": 44, "daylight_through_a_10_nm_film_percent": 26, "width_of_hyperbolic_range_eV": 0.0, "absorption_of_a_small_sphere_in_water_um2_per_um3": {"400 to 700 nm": 15, "700 to 1350 nm": 5.9}, "mean_interband_ε2_from_800_to_2500_nm": 33}, "structure": {"cell": {"a": 6.703, "c": 4.141}, "sites": [["Sc", "4g", 0.1714, 0.6714, 0], ["Ga", "4h", 0.3691, 0.8691, 0.5], ["Al", "2b", 0, 0, 0.5]], "relaxed_in": "r²SCAN", "starting_structure": "a calculated one from the Alexandria database"}, "ground_state": {"method": "r²SCAN", "program": "dft", "energy_above_hull_meV_per_atom": 0, "magnetic_order": "none"}, "notes_on_the_results": {"notes": ["The free electrons' plasma energy is 3.80 eV (3.9 across c and 3.7 along c). The mean ε₁ first rises through zero at 0.77 eV, but with an ε₂ of 43 that is too damped to count as a plasmon. The lowest zero that is sharp, or has little loss, is the plasmon at 14.55 eV.", "The mean ε₂ of the transitions between bands is already over 1 at 0.3 eV, the lowest energy that is looked at, so no onset is given. A clear window, in which it stays under 1 just above the plasmon, is looked for only where the plasmon lies under 5 eV.", "At 633 nm, by axis, ε is −3.2 + 24i across c and 0.13 + 10i along c. Depending on the polarisation, it reflects 59% across c and 42% along c, a contrast of 17 points.", "The absorption of a small sphere of it in water has no strong, clear peak between 0.5 and 5 eV, but rises to 44 μm² per μm³ by 5 eV. The sphere's plasmon needs ε₁ near −3.5 and a small ε₂.", "From 1.95 eV to 3.87 eV, ε₁ is negative for one polarisation and positive for another, and that is the widest of several such stretches. But to count as hyperbolic it has to be larger in size than ε₂ in both, and no such range is 0.05 eV wide. Within that stretch it comes nearest at 2.84 eV, where ε is −4.8 + 13i across c and 7.1 + 9.7i along c."]}, "run_times": {"this_property": ["r²SCAN single point with independent-particle optics (10 atoms, 350 k-points, 175-point k-mesh for the optics, 127 bands, k·p interpolation between the k-points): 53 s on 4 vCPUs (AMD EPYC)."]}}